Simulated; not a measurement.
{"material": "amorphous In₄₅Zn₃₆Sn₁₉ oxide", "nominal_atomic_percent": {"In": 18.63, "O": 58.59, "Sn": 7.87, "Zn": 14.91}, "how_its_cells_were_made": "The learned potential PET-MAD-S 1.6 cooled 6 melts of about 101 atoms (starting temperature 2900 to 3700 K) at 64 to 81 K/ps, with its pressure corrected to DFT's, to 45% of their starting temperature, and then to 300 K in a few ps. VASP, in r²SCAN+rVV10 without spin, then relaxed each glass's atoms and volume at 0 K. Springs kept the hot anions from pairing. So fast a quench leaves more disorder than a real glass has, and the composition may really crystallise or unmix.", "cell": "Number 4 of 6. One cell's values scatter about the glass's.", "atoms_in_the_cell": {"In": 18, "O": 58, "Sn": 8, "Zn": 15}, "structure": {"method": "A learned potential's quench, last relaxed in r²SCAN+rVV10 by our DFT code.", "cubic_cell_side_angstrom": 10.804, "positions_angstrom": {"In": [[2.92, 7.24, 8.18], [6.06, 8.39, 10.07], [0.63, 4.82, 3.49], [4.95, 9.61, 7.3], [5.57, 7.65, 2.56], [10.36, 8.03, 4.18], [0.53, 2.63, 6.0], [8.38, 6.09, 9.83], [7.89, 5.27, 2.65], [10.43, 8.95, 9.43], [2.53, 7.87, 4.67], [10.3, 6.03, 6.7], [7.17, 3.14, 0.11], [5.24, 2.76, 3.27], [4.38, 1.84, 9.72], [3.49, 9.98, 1.83], [3.73, 4.72, 0.69], [5.71, 4.81, 8.47]], "O": [[7.13, 9.28, 2.84], [7.66, 4.21, 9.14], [2.3, 8.82, 0.53], [5.16, 3.8, 10.27], [8.83, 1.96, 10.19], [8.91, 4.84, 0.7], [0.75, 6.37, 4.91], [8.29, 10.11, 5.65], [5.27, 9.31, 0.96], [9.47, 4.17, 3.46], [9.27, 7.22, 8.26], [0.16, 2.33, 1.48], [6.51, 3.82, 1.98], [6.21, 7.99, 6.35], [5.09, 0.7, 2.72], [3.58, 0.47, 8.24], [6.74, 9.65, 8.41], [1.46, 8.89, 8.51], [1.75, 3.58, 4.63], [9.24, 9.97, 8.12], [3.23, 0.61, 0.21], [4.21, 8.64, 9.09], [7.1, 7.07, 1.06], [2.78, 0.62, 5.27], [10.64, 4.24, 9.34], [0.04, 10.4, 0.07], [10.2, 1.31, 4.63], [9.82, 9.53, 2.71], [1.42, 5.88, 7.55], [2.47, 3.03, 10.27], [7.86, 9.74, 0.18], [3.24, 8.65, 6.5], [0.53, 0.92, 7.15], [7.09, 2.36, 4.39], [1.38, 8.02, 2.87], [4.58, 3.1, 5.27], [8.05, 1.76, 7.39], [8.22, 1.02, 2.21], [9.38, 6.84, 2.66], [0.87, 9.34, 5.18], [6.68, 4.65, 6.46], [3.81, 6.16, 4.7], [5.38, 0.56, 6.08], [4.3, 5.76, 7.25], [9.94, 3.99, 6.66], [1.34, 5.32, 1.57], [3.47, 3.12, 2.06], [2.86, 5.73, 9.81], [4.15, 6.5, 1.59], [1.85, 0.33, 2.51], [9.78, 7.56, 0.09], [6.52, 6.67, 9.12], [2.4, 3.26, 7.25], [9.04, 7.39, 5.68], [6.2, 1.2, 10.65], [4.13, 8.95, 3.6], [6.5, 6.28, 3.86], [5.2, 2.66, 7.83]], "Sn": [[5.61, 6.2, 5.67], [6.58, 0.01, 1.47], [3.68, 1.76, 6.63], [1.74, 4.36, 8.87], [8.55, 8.39, 1.57], [8.08, 8.61, 7.0], [6.57, 2.56, 6.27], [2.06, 1.93, 1.23]], "Zn": [[2.72, 9.88, 9.71], [3.03, 4.65, 5.7], [1.04, 0.28, 4.28], [8.45, 10.52, 3.84], [1.58, 10.05, 6.88], [9.11, 3.22, 8.27], [0.74, 9.53, 1.64], [10.17, 3.41, 0.17], [8.91, 2.38, 3.63], [10.49, 6.09, 1.12], [9.63, 0.81, 0.83], [9.53, 0.48, 6.57], [4.54, 10.65, 4.48], [7.9, 0.41, 9.08], [2.33, 7.11, 1.43]]}}, "density": {"method": "The volume that VASP's r²SCAN+rVV10 gave after the learned potential's quench.", "known_error": "It was 4% from the measured density (root mean square) in 45 oxide glasses and dense films.", "g_per_cm3": 6.48}, "thermal_conductivity": {"method": "Calculated by the harmonic theory of Allen and Feldman, in r²SCAN+rVV10 without spin, by our plane-wave PAW DFT code. That relaxed the cell's atoms again at its volume, to 0.003 eV/Å, and found its force constants by perturbation theory, at 500 eV and Γ. They were interpolated to 4×4×4 wavevectors, with the long-ranged forces of the Born charges. A mode's diffusivity sums its couplings to the others by the heat flux, and we gave that sum's delta function a Gaussian's standard deviation of 1 meV, which is four spacings of the lower half of the modes. The modes have Bose–Einstein statistics, and the structure is frozen at every temperature. Anharmonicity, the long free paths of sound waves, any electrons' heat and a film's interfaces are left out.", "known_error": "It usually reads low, and it failed its check on films. For about 55 bulk oxide glasses at room temperature, it gave a median 0.8 of the measured value, and 0.65 to 1.1 for eight in ten. About a quarter of those were measured as diffusivities, which we multiplied by our own heat capacities. For 19 oxide and nitride films the median was 0.8 too, but that range was 0.5 to 1.6, and it predicted the changes between one laboratory's films no better than assuming none. In–Zn and In–Ga–Zn oxides read 0.45 to 0.75, and no oxide of Hf or Zr could be checked. Other temperatures are nearly unchecked, and the cold values can be much lower still, as Si₃N₄'s was at 100 K.", "at_300_k_w_per_m_k": 0.797, "along_x_y_and_z_at_300_k_w_per_m_k": [0.814, 0.784, 0.793], "by_temperature_w_per_m_k": {"100 K": 0.464, "150 K": 0.6, "200 K": 0.692, "250 K": 0.754, "300 K": 0.797, "400 K": 0.848, "500 K": 0.876, "600 K": 0.892}}, "dielectric_response": {"method": "Perturbation theory in r²SCAN+rVV10 by our DFT code, on a shifted 2×2×2 mesh, with the ions' part from the harmonic modes at Γ. One soft mode can dominate that part in a cell.", "known_error": "These weren't themselves checked against measurements. In 356 oxide cells both constants were a median 2% above those of a method in VASP, whose static constant erred by about 25% against measured oxides. That one was 1.6 to 1.8 times too high for five of nine films with much La or Zr, and only 0.4 to 0.6 of the four highest measured constants, those of Nb₂O₅, SrTa₂O₆, LaLuO₃ and a bismuth borate.", "electronic_dielectric_constant": 4.38, "static_dielectric_constant": 16.2, "mean_born_charges_e": {"In": 3.26, "O": -2.12, "Sn": 3.92, "Zn": 2.18}}, "run_times": ["r²SCAN+rVV10 relaxation, perturbation theory with a field and Allen–Feldman sums in our DFT code (99 atoms): 744 s on 16 vCPUs (AMD EPYC)."]}